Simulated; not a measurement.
{"formula": "Y3N2S", "space_group": "P6_3/mmc", "property": "relaxed structure and formation energy", "method": {"name": "r²SCAN", "program": "dft", "known_error": "On compounds other than oxides and halides in our tests, it missed measured formation enthalpies by 0.06 eV per atom and volumes by 1.6% on average. Its competing phases and elements may have used any of our builds. Put on one zero, their energies agreed within 0.13 meV per atom in nine of ten, but about one magnetic run in fifty ended in another state."}, "notes": ["A learned potential took the relaxation's first steps, and DFT finished it. No distortion of lower symmetry was looked for, except any that an order of spins or orbitals brings, so the crystal may be unstable against one.", "The hull is built from a list of measured and predicted phases of these elements, in the same method. Most of those were relaxed by a learned potential and then loosely by DFT, which in a few left the potential's cell as it was.", "In our tests the cohesive energies of 22 transition metals missed by 0.4 eV per atom on average, and a compound carries its elements' errors in proportion.", "The states at the Fermi level are averaged over about 0.1 eV.", "A label such as Y1 counts that element's sites, in the structure's order.", "The formation energy is relative to hcp Y (ferromagnetic in r²SCAN, unlike the real metal; the moments lower that metal by about 40 meV per Y atom), N₂ molecules and orthorhombic S₈."], "structure": {"cell": {"a": 3.56, "c": 18.309}, "sites": [["Y", "2a", 0, 0, 0], ["Y", "4f", "1/3", "2/3", 0.1462], ["N", "4f", "1/3", "2/3", 0.5796], ["S", "2b", 0, 0, 0.25]], "relaxed_in": "r²SCAN", "before_relaxation": {"source": "a calculated one from the Open Quantum Materials Database", "space_group": "P6_3/mmc", "cell": {"a": 3.557, "c": 18.34}, "sites": [["Y", "2a", 0, 0, 0], ["Y", "4f", "1/3", "2/3", 0.1465], ["N", "4f", "1/3", "2/3", 0.5793], ["S", "2b", 0, 0, 0.25]]}}, "values": {"formation_energy_eV_per_atom": -2.055, "energy_above_hull_meV_per_atom": 8, "cohesive_energy_eV_per_atom": 6.2, "band_gap_eV": 0.0, "states_at_fermi_level_per_eV_per_atom": 0.19, "unenhanced_sommerfeld_coefficient_mJ_per_K2_per_mol_of_atoms": 0.44, "density_g_per_cm3": 5.4, "volume_Å3_per_atom": 16.75, "magnetic_order": "none", "dimensions_of_bonding": 3, "is_polar": false, "nearest_neighbours_Å": {"Y–N": 2.39, "Y–S": 2.8}, "neighbours": {"Y1": "6 N at 2.52 Å and 12 Y (6 at 3.37 and 6 at 3.56 Å) [YN₆ octahedron]", "Y2": "3 N at 2.39 Å, 3 S at 2.80 Å and 9 Y (3 at 3.37 and 6 at 3.56 Å) [YN₃S₃ octahedron, angles 79 to 96°]", "N": "6 Y (3 at 2.39 and 3 at 2.52 Å)", "S": "6 Y at 2.80 Å"}, "lowest_mixture_of_other_formulas": [{"formula": "Y4N3S", "space_group": "R-3m", "share_of_atoms": 0.889, "formation_energy_eV_per_atom": -2.036, "structure_is_from": "Alexandria"}, {"formula": "YS", "space_group": "Fm-3m", "share_of_atoms": 0.111, "formation_energy_eV_per_atom": -2.264, "structure_is_from": "the Materials Project"}], "energy_above_that_mixture_meV_per_atom": 7}, "notes_on_the_results": {"notes": ["Through its 6 N, Y1 shares edges with 12 Y, and corners with 6 Y (Y–N–Y 175°). Through its 3 N and 3 S, Y2 shares a face with 1 Y, edges with 9 Y, and corners with 9 Y (Y–N/S–Y 137 to 175°).", "The crystal lies 8 meV per atom above another structure of this formula, one from OQMD in space group P-3m1. That structure has a formation energy of −2.062 eV per atom and 16.7 Å³ per atom, and is listed with 6 atoms in its primitive cell. On its own mesh of k-points, that structure's gap is zero in r²SCAN.", "No lower state came from starting with parallel spins."]}, "run_times": {"relaxation_and_ground_state": ["The learned potential PET-MAD, first guess at the structure, which DFT may not use (12 atoms): 16 s on 4 vCPUs (AMD EPYC).", "r²SCAN single point, 5 runs (12 atoms): from 8 s (200 k-points, light settings) to 14 s (200 k-points, spin-polarised, light settings) on 4 vCPUs (AMD EPYC), summing to 60 s.", "r²SCAN relaxation (12 atoms, 242 k-points, 4 steps): 6 s on 16 vCPUs (AMD EPYC).", "r²SCAN single point with band energies (12 atoms, 363 k-points, bands at 111 k-points): 8 s on 16 vCPUs (AMD EPYC).", "Together these used 8.8 vCPU-minutes."]}}